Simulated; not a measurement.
{"formula": "Ba2Pt3O8", "space_group": "R-3m", "property": "lattice thermal conductivity", "of": {"temperature_K": 600}, "method": {"name": "the phonons' Boltzmann equation with three-phonon, four-phonon and isotope scattering, and wave-like tunnelling between branches, on forces from r²SCAN", "program": "The DFT code, phono3py 4.13 and FourPhonon 1.3, with our own scripts for the force constants", "known_error": "In our test of r²SCAN near 300 K on 44 crystals that are bonded in three dimensions, it lay typically 13% above single crystals' measured values and 50% above polycrystals', and one in ten was off by a factor of 2."}, "notes": ["The crystal is taken as perfectly ordered, and any mixing of its elements on one kind of site, as in a solid solution, would usually lower the conductivity, and greatly if their masses differ widely.", "The conductivity is a mean over directions, for the perfect lattice as it is at 0 K, whether or not that survives to this temperature.", "The force constants were fitted to the forces in 88 randomly displaced supercells, with Born charges found by perturbation theory with r²SCAN.", "The strongest bonds set the cubic forces' share, which says little of a loosely held atom.", "The carriers' medians are weighted by the heat that each mode carries, and that of the free path needn't be the product of the other two. These medians follow whichever modes still carry the heat, so more scattering can raise them.", "Branches are counted from the lowest at each wavevector.", "The phonons' mesh has 729 wavevectors, and a listed mode's share of the heat is that of all its equivalent wavevectors together. The modes nearest Γ also stand for the longer waves that the mesh misses, so their shares, and those of the lowest frequencies, depend on the mesh.", "Tunnelling between branches is in the conductivity, and is left out of the shares of the heat and of the medians.", "An element's sites are numbered in the order in which the structure lists them.", "Wavevectors q are in the reciprocal axes of the conventional cell.", "The values leave out spin–orbit coupling."], "caution": "The crystal's structure or ground state is in some doubt; see the notes after the results.", "structure": {"cell": {"a": 6.393, "c": 17.169}, "sites": [["Ba", "6c", 0, 0, 0.3576], ["Pt", "9d", 0.5, 0, 0.5], ["O", "6c", 0, 0, 0.112], ["O", "18h", 0.1458, 0.8542, 0.2274]], "relaxed_in": "r²SCAN", "starting_structure": "a calculated one, made by putting other elements into a structure from the Materials Project or the Crystallography Open Database and relaxing it with the learned potential PET-OMat"}, "values": {"conductivity_W_per_m_K": 5.8, "conductivity_by_axis_W_per_m_K": {"a": 6.8, "b": 6.8, "c": 3.9}, "isotopically_pure_conductivity_W_per_m_K": 5.8, "conductivity_in_100_nm_grains_W_per_m_K": 4.3, "conductivity_by_axis_within_one_100_nm_grain_W_per_m_K": {"a": 5.1, "b": 5.1, "c": 2.6}, "frequency_below_which_heat_is_carried_in_100_nm_grains_cm-1": {"50%": 75, "90%": 223}, "percent_of_heat_by_the_lowest_three_branches_in_100_nm_grains": 56, "lattice_thermal_diffusivity_mm2_per_s": 2.4, "isochoric_heat_capacity_MJ_per_m3_K": 2.47, "heat_carriers": {"median_free_path_nm": 23, "median_speed_km_per_s": 2.3, "median_lifetime_ps": 9.7, "percent_of_heat_capacity_that_carries_half_the_heat": 1.8}, "frequency_below_which_heat_is_carried_cm-1": {"50%": 58, "90%": 204}, "percent_of_heat_by_frequency_cm-1": {"0 to 50": 42, "50 to 100": 29, "100 to 150": 8, "150 to 200": 9, "200 to 250": 5, "250 to 300": 1, "over 300": 5}, "percent_of_heat_by_branch": {"1": 20, "2": 23, "3": 24, "4": 3, "5": 2, "6": 2, "7 to 39": 26}, "modes_that_carry_the_most_heat": [{"branch": 3, "at": "q = (1/9, 0, 0)", "equivalent_wavevectors": 6, "frequency_cm-1": 33, "speed_km_per_s": 4.9, "lifetime_ps": 37, "percent_of_heat": 4.8}, {"branch": 1, "at": "q = (1/9, 0, 0)", "equivalent_wavevectors": 6, "frequency_cm-1": 11, "speed_km_per_s": 1.8, "lifetime_ps": 160, "percent_of_heat": 3.0}, {"branch": 3, "at": "q = (0, 1/9, 1/3)", "equivalent_wavevectors": 6, "frequency_cm-1": 41, "speed_km_per_s": 4.4, "lifetime_ps": 26, "percent_of_heat": 2.5}, {"branch": 2, "at": "q = (1/9, 0, 0)", "equivalent_wavevectors": 6, "frequency_cm-1": 16, "speed_km_per_s": 2.4, "lifetime_ps": 76, "percent_of_heat": 2.3}, {"branch": 3, "at": "q = (1/9, 1/9, 1/3)", "equivalent_wavevectors": 12, "frequency_cm-1": 59, "speed_km_per_s": 4.1, "lifetime_ps": 14, "percent_of_heat": 1.9}, {"branch": 2, "at": "q = (1/9, 0, 1/3)", "equivalent_wavevectors": 6, "frequency_cm-1": 22, "speed_km_per_s": 2.5, "lifetime_ps": 61, "percent_of_heat": 1.8}, {"branch": 3, "at": "q = (1/9, 0, 1/3)", "equivalent_wavevectors": 6, "frequency_cm-1": 39, "speed_km_per_s": 4.1, "lifetime_ps": 20, "percent_of_heat": 1.6}, {"branch": 2, "at": "q = (0, 1/9, 1/3)", "equivalent_wavevectors": 6, "frequency_cm-1": 21, "speed_km_per_s": 2.4, "lifetime_ps": 56, "percent_of_heat": 1.6}], "heat_capacity_weighted_anharmonic_linewidth_percent_of_frequency": 2.1, "cubic_forces_at_classical_thermal_displacements_percent_of_harmonic": 19, "four_phonon_percent_of_heat_carrying_phonons_scattering": 6, "tunnelling_percent_of_conductivity": 7}, "ground_state": {"method": "r²SCAN", "program": "dft", "energy_above_hull_meV_per_atom": 60, "magnetic_order": "none"}, "notes_on_the_results": {"notes": ["The conductivity would be 7% higher without four-phonon scattering, and 1% lower in the relaxation-time approximation.", "Our own correction for the longest sound waves, which phono3py's mesh samples poorly, gives 9% of the conductivity.", "The grains' walls are taken to scatter every phonon. The conductivity in grains includes 0.37 W/(m K) of tunnelling, which was calculated again with the walls' scattering added to the modes' widths. The values by axis within one grain include tunnelling.", "Tunnelling isn't calculated again for the mean values without four-phonon scattering and with one isotope of each element, but is held at 0.38 W/(m K).", "By the fitted force constants, the lowest optical mode at Γ is 103 cm⁻¹, moving the atoms mostly along c, with 98% of its kinetic energy on Ba; and the lowest mode of the waves that double the cell, at q = (0, 1/2, 1), is 37 cm⁻¹, moving the atoms mostly perpendicular to c, with 44% of its kinetic energy on Ba, 43% on Pt and 14% on O (12% on O2). Under 40 cm⁻¹ the fit can be off by tens of cm⁻¹, and can hide a weak instability. A mode can be low because its atoms are heavy, so these shares needn't show which atom is held most loosely.", "A separate calculation of its harmonic spectrum, by frozen waves, found no imaginary mode at its own wavevectors.", "The remaining notes are on the crystal's structure and ground state.", "Another structure of this formula, one from Alexandria in space group C2/m, lies 25 meV per atom below the crystal.", "In our tests on compounds of Rh, Ir, Pd, Pt or Au with oxygen or a halogen, so narrow a gap in r²SCAN was typically 45 to 65% narrower than HSE06's, which may itself be too wide."]}, "run_times": {"this_property": ["Drawing of randomly displaced supercells: 2 s on 4 vCPUs (AMD EPYC).", "r²SCAN single point, 90 runs: from 6 s (39 atoms, 12 k-points) to 40 s (65 atoms, 12 k-points) on 16 vCPUs, summing to 26 min.", "r²SCAN single point, 2 runs (39 atoms, 9 k-points): 19 s each on 4 vCPUs (Intel Xeon).", "r²SCAN DFPT permittivity and Born charges with their ground state (13 atoms, 6×6×6 k-mesh, further k-points of its own for the field's response): 33 s on 16 vCPUs (Intel Xeon).", "phono3py and FourPhonon, phonon Boltzmann transport with three-phonon scattering and randomly sampled four-phonon processes, after a fit of force constants to given forces (13 atoms, 729 three-phonon q-points): 4.8 min on 16 vCPUs (Intel Xeon).", "Together these used 8.5 vCPU-hours."]}}